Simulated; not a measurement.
{"formula": "Ag3Sn2Ge3P6", "space_group": "I-43m", "property": "Seebeck coefficient against doping and temperature", "of": {"carriers": "electrons"}, "method": {"name": "Boltzmann equation at a constant relaxation time, on r²SCAN's bands with spin–orbit coupling", "program": "The DFT code and BoltzTraP2 26.3.1", "known_error": "In our tests on 18 doped crystals with gaps under 1 eV in r²SCAN, it missed 76 measured coefficients by 24 μV/K in the median, and nine in ten by under 100."}, "notes": ["BoltzTraP2 interpolated the bands from 140 k-points that symmetry leaves distinct, and misses further points near the edges by about 2 meV.", "The undoped values hang on the gap, and the coefficient above all on the assumption that electrons and holes have the same relaxation time.", "Each mass is that of one parabolic band with as many electrons and the same conductivity or Seebeck coefficient. Those are of the electrons alone, and count the undoped crystal's own among them.", "While one sign of carrier conducts, the coefficient depends on how the relaxation time changes with energy, and not on its length. The second set of values has scattering in proportion to the density of states, which in doped crystals missed measurements by more, nearly always falling short, and sometimes had the wrong sign.", "The highest power factor is sought among the dopings of 10¹⁷ to 10²¹ per cm³ that give the coefficient the carriers' own sign, and leave the Fermi level within 0.5 eV of the gap.", "Doping only moves the Fermi level in the static crystal's bands, which is crude at 10²¹ per cm³. Phonon drag and polarons are left out, and whether the crystal can be so doped or so heated isn't calculated."], "caution": "Some of these results are doubtful; see the notes after them.", "values": {"net_doping_per_cm3": [1e+18, 1e+19, 1e+20, 1e+21], "seebeck_coefficient_microvolt_per_K": {"300 K": [-442, -260, -102, -40], "600 K": [-128, -234, -184, -73], "900 K": [-72, -100, -198, -98]}, "seebeck_coefficient_with_scattering_by_density_of_states_microvolt_per_K": {"300 K": [-384, -195, -41, -4], "600 K": [-229, -232, -105, -14], "900 K": [-117, -128, -134, -28]}, "conductivity_over_relaxation_time_1e18_per_ohm_m_s": {"300 K": [0.12, 1.1, 9.0, 47], "600 K": [0.92, 1.3, 7.2, 44], "900 K": [3.5, 3.6, 6.8, 39]}, "undoped_seebeck_coefficient_microvolt_per_K": {"300 K": -246, "600 K": -109, "900 K": -69}, "undoped_seebeck_coefficient_with_scattering_by_density_of_states_microvolt_per_K": {"300 K": -501, "600 K": -224, "900 K": -116}, "undoped_conductivity_over_relaxation_time_1e18_per_ohm_m_s": {"300 K": 0.021, "600 K": 0.9, "900 K": 3.5}, "undoped_carriers_of_each_sign_per_cm3": {"300 K": 1.3e+17, "600 K": 7.4e+18, "900 K": 3.6e+19}, "fermi_level_above_the_conduction_band_bottom_eV": {"300 K": [-0.07, -0.01, 0.08, 0.28], "600 K": [-0.1, -0.07, 0.04, 0.27], "900 K": [-0.1, -0.09, -0.01, 0.24]}, "conductivity_mass_in_electron_masses": {"300 K": [0.24, 0.25, 0.31, 0.6], "600 K": [0.34, 0.35, 0.39, 0.64], "900 K": [0.46, 0.46, 0.49, 0.72]}, "seebeck_mass_in_electron_masses": {"300 K": [0.73, 0.74, 0.79, 1.3], "600 K": [0.86, 0.86, 0.92, 1.3], "900 K": [1.0, 1.0, 1.0, 1.2]}, "highest_power_factor_over_relaxation_time_1e10_W_per_m_K2_s": {"300 K": 10, "600 K": 27, "900 K": 43}, "doping_at_that_power_factor_per_cm3": {"300 K": 5e+19, "600 K": 4e+20, "900 K": 5e+20}, "seebeck_coefficient_at_that_power_factor_microvolt_per_K": {"300 K": -145, "600 K": -113, "900 K": -138}, "gap_of_these_bands_eV": 0.32}, "structure": {"cell": {"a": 10.541}, "sites": [["Ag", "12e", 0.1941, 0, 0], ["Sn", "8c", 0.2064, 0.2064, 0.2064], ["Ge", "12d", 0.25, 0.5, 0], ["P", "24g", 0.1253, 0.1253, 0.6341]], "relaxed_in": "r²SCAN", "starting_structure": "a measured one from the Crystallography Open Database"}, "ground_state": {"method": "r²SCAN", "program": "dft", "energy_above_hull_meV_per_atom": 0, "magnetic_order": "none"}, "notes_on_the_results": {"notes": ["The undoped crystal's own electrons and holes change the coefficient by 10 μV/K or more up to 10¹⁸ per cm³ at 300 K, up to 10¹⁹ at 600 K and up to 10²⁰ at 900 K, and the second set's often at heavier doping and lower temperature too. Those values hang on the gap, and on giving electrons and holes the same relaxation time. r²SCAN usually makes a gap too narrow. HSE06 gives these bands a gap of 0.49 eV.", "The bands have a gap of 0.32 eV, against a gap of 0.33 eV without spin–orbit coupling.", "Within 0.3 eV of their bottom, the conduction bands have minima at a point near k = (0.71, 0, 0) (6 valleys) and at N (6 valleys, 0.28 eV higher). Here k is in the reciprocal axes of the conventional cell. Valleys with a barrier of under 15 meV between them count as one.", "The remaining notes are on the crystal's structure and ground state.", "The ground state's band edges weren't searched for again with spin–orbit coupling, so its gap with that may be too wide.", "In r²SCAN, a gap as narrow as this crystal's is often half the real one, or less."]}, "run_times": {"this_property": ["r²SCAN+SOC single point with band energies, 4 runs (28 atoms, 32 k-points): from 71 s (bands at 8 k-points) to 2.3 min (bands at 64 k-points) on 16 vCPUs, summing to 6.9 min.", "BoltzTraP2, band interpolation and Boltzmann transport (28 atoms, 22 bands, 140 irreducible k-points): 5 s on 4 vCPUs (Intel Xeon).", "BoltzTraP2, band interpolation and search for valleys (28 atoms, 22 bands, 140 irreducible k-points): 3 s on 4 vCPUs (Intel Xeon).", "Together these used 1.8 vCPU-hours."]}}